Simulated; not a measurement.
{"formula": "NpO3F2", "space_group": "C2/m", "property": "spin–orbit splittings at the band edges", "method": {"name": "r²SCAN with spin–orbit coupling", "program": "dft", "known_error": "In our tests on 11 semiconductors with no atom heavier than tellurium, r²SCAN's split-off energies were typically 5% under the measured ones (in Carrier and Wei, arXiv:cond-mat/0403409), while its gaps are usually too narrow, and its spin splittings have had only one test against measurement (Sakano et al., arXiv:1205.3005)."}, "notes": ["The bands, and so the gap, were made self-consistent with spin–orbit coupling, with no atom moved.", "The crystal has an inversion, which with time reversal keeps every level twofold, so no band's spins are split.", "The remaining notes are on the crystal's structure and ground state.", "Where empty 5f levels set the gap, that in r²SCAN+rVV10 can be far narrower than a hybrid functional's, and we haven't tested it against measurement.", "With spin–orbit coupling a gap in r²SCAN+rVV10 is usually too narrow, so it needn't be nearer the real one than the gap without."], "values": {"r²SCAN_gap_without_the_coupling_eV": 0.9, "r²SCAN_gap_with_the_coupling_eV": 0.66, "valence_spin_splitting_meV": 0, "valence_spin_splitting_coefficient_α_eV_Å": 0, "conduction_spin_splitting_meV": 0, "conduction_spin_splitting_coefficient_α_eV_Å": 0}, "structure": {"cell": {"a": 14.846, "b": 4.479, "c": 5.976, "beta": 92.9}, "sites": [["Np", "4i", 0.1474, 0, 0.2385], ["O", "4i", 0.0087, 0, 0.1108], ["O", "4i", 0.1007, 0, 0.4988], ["O", "4i", 0.1848, 0, 0.9664], ["F", "4i", 0.2773, 0, 0.3767], ["F", "4i", 0.3676, 0, 0.7929]], "relaxed_in": "r²SCAN+rVV10", "starting_structure": "a calculated one from the Alexandria database"}, "ground_state": {"method": "r²SCAN+rVV10", "program": "dft", "energy_above_hull_meV_per_atom": 210, "magnetic_order": "none"}, "notes_on_the_results": {"notes": ["Without the coupling, neither edge is a threefold level that lies clear of the other bands, so no split-off energy is given.", "The remaining notes are on the crystal's structure and ground state.", "The crystal's relaxation began in space group P-1 with 12 atoms in the primitive cell, and ended within 0.03 Å of the higher symmetry of space group C2/m."]}, "run_times": {"this_property": ["r²SCAN single point (12 atoms, 54 k-points): 40 s on 4 vCPUs (Intel Xeon).", "r²SCAN single point (12 atoms, 224 k-points): 33 s on 16 vCPUs (Intel Xeon).", "r²SCAN single point with band energies, 2 runs (12 atoms, 112 k-points): 17 s (bands at 38 k-points) and 29 s (bands at 335 k-points) on 16 vCPUs (Intel Xeon).", "r²SCAN+SOC single point with band energies (12 atoms, 90 k-points, with a search for the band edges over many further k-points): 4.7 min on 16 vCPUs (Intel Xeon).", "Together these used 98 vCPU-minutes."]}}